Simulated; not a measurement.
{"formula": "LaNi2BiAs", "space_group": "P4/nmm", "property": "relaxed structure and formation energy", "method": {"name": "r²SCAN", "program": "dft", "known_error": "On compounds other than oxides and halides in our tests, it missed measured formation enthalpies by 0.06 eV per atom and volumes by 1.6% on average. Its competing phases and elements may have used any of our builds. Put on one zero, their energies agreed within 0.13 meV per atom in nine of ten, but about one magnetic run in fifty ended in another state."}, "notes": ["A learned potential took the relaxation's first steps, and DFT finished it. No distortion of lower symmetry was looked for, except any that an order of spins or orbitals brings, so the crystal may be unstable against one.", "The values with spin–orbit coupling rest on a further run, with no atom moved. All the others leave it out. In our tests on four compounds of Pb, formation energies lay 0.12 eV per atom below measured enthalpies on average without the coupling, and 0.03 below with it.", "The hull is built from a list of measured and predicted phases of these elements, in the same method. Most of those were relaxed by a learned potential and then loosely by DFT, which in a few left the potential's cell as it was.", "In our tests the cohesive energies of 22 transition metals missed by 0.4 eV per atom on average, and a compound carries its elements' errors in proportion.", "Without spin–orbit coupling, which lowers free atoms of Tl, Pb, Bi and Po, the cohesive energy is too high.", "The states at the Fermi level are averaged over about 0.1 eV.", "A label such as Ni1 counts that element's sites, in the structure's order.", "Our list of phases has no other structure of this formula, so none was compared."], "values": {"formation_energy_eV_per_atom": -0.673, "energy_above_hull_meV_per_atom": 62, "cohesive_energy_eV_per_atom": 4.35, "band_gap_eV": 0.0, "states_at_fermi_level_per_eV_per_atom": 0.39, "unenhanced_sommerfeld_coefficient_mJ_per_K2_per_mol_of_atoms": 0.92, "density_g_per_cm3": 9.17, "volume_Å3_per_atom": 19.56, "magnetic_order": "none", "formation_energy_with_spin_orbit_eV_per_atom": -0.651, "band_gap_with_spin_orbit_eV": 0.0, "states_at_fermi_level_with_spin_orbit_per_eV_per_atom": 0.4, "dimensions_of_bonding": 3, "is_polar": false, "nearest_neighbours_Å": {"Ni–As": 2.41, "Ni–Bi": 2.6, "La–As": 3.2}, "neighbours": {"La": "4 As at 3.20 Å, 9 Ni (1 at 3.20, 4 at 3.44 and 4 at 3.45 Å) and 4 Bi at 3.41 Å [1 more Bi at 3.95 Å]", "Ni1": "4 Bi at 2.60 Å, 4 Ni at 3.16 Å and 4 La at 3.44 Å", "Ni2": "4 As at 2.41 Å, 1 Bi at 2.67 Å and 5 La (1 at 3.20 and 4 at 3.45 Å)", "Bi": "5 Ni (4 at 2.60 and 1 at 2.67 Å) and 4 La at 3.41 Å [1 more La at 3.95 Å]", "As": "4 Ni at 2.41 Å and 4 La at 3.20 Å [AsNi₄La₄ triangular dodecahedron]"}, "lowest_mixture_of_other_formulas": [{"formula": "LaAs", "space_group": "Fm-3m", "share_of_atoms": 0.4, "formation_energy_eV_per_atom": -1.838, "structure_is_from": "the Materials Project"}, {"formula": "Ni", "share_of_atoms": 0.4}, {"formula": "Bi", "share_of_atoms": 0.2}], "energy_above_that_mixture_meV_per_atom": 62}, "structure": {"origin_choice": 2, "cell": {"a": 4.464, "c": 9.814}, "sites": [["La", "2c", 0.25, 0.25, 0.2664], ["Ni", "2a", 0.75, 0.25, 0], ["Ni", "2c", 0.25, 0.25, 0.5925], ["Bi", "2c", 0.25, 0.25, 0.8641], ["As", "2b", 0.75, 0.25, 0.5]], "relaxed_in": "r²SCAN", "before_relaxation": {"source": "a calculated one, made by putting other elements into a structure from the Materials Project or the Crystallography Open Database and relaxing it with the learned potential PET-OMat", "space_group": "P4/nmm", "origin_choice": 2, "cell": {"a": 4.469, "c": 9.912}, "sites": [["La", "2c", 0.25, 0.25, 0.266], ["Ni", "2a", 0.75, 0.25, 0], ["Ni", "2c", 0.25, 0.25, 0.5953], ["Bi", "2c", 0.25, 0.25, 0.8638], ["As", "2b", 0.75, 0.25, 0.5]]}}, "notes_on_the_results": {"notes": ["Through its 4 As, La shares a face with 1 Ni, edges with 4 La and 4 Ni, and corners with 4 La (La–As–La 88°) and 4 Ni. Through its 4 As, Ni2 shares a face with 1 La, edges with 4 La and 4 Ni, and corners with 4 La and 4 Ni (Ni–As–Ni 136°). That count leaves out Bi.", "The formation energy is relative to double hcp La, ferromagnetic fcc Ni, rhombohedral Bi and black As (not its usual form).", "No lower state came from starting with parallel or opposed spins."]}, "run_times": {"relaxation_and_ground_state": ["r²SCAN single point, 9 runs (10 atoms): from 10 s (196 k-points, light settings) to 25 s (192 k-points, spin-polarised, light settings) on 4 vCPUs (AMD EPYC), summing to 2.4 min.", "r²SCAN single point, 3 runs (20 atoms, spin-polarised, light settings): from 13 s (98 k-points) to 22 s (96 k-points) on 16 vCPUs (AMD EPYC), summing to 53 s.", "r²SCAN relaxation (10 atoms, 196 k-points, 6 steps): 23 s on 4 vCPUs (AMD EPYC).", "r²SCAN relaxation (10 atoms, 486 k-points, 5 steps): 13 s on 16 vCPUs (AMD EPYC).", "r²SCAN single point with band energies (10 atoms, 256 k-points, bands at 126 k-points): 10 s on 16 vCPUs (AMD EPYC).", "r²SCAN single point with density of states (10 atoms, 147 k-points, 1,176-point k-mesh for the density of states): 10 s on 16 vCPUs (Intel Xeon).", "r²SCAN+SOC single point with density of states (10 atoms, 147 k-points, 1,176-point k-mesh for the density of states): 25 s on 16 vCPUs (AMD EPYC).", "Together these used 41 vCPU-minutes."]}}